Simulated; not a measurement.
{"formula": "AgCuHgSiS4", "space_group": "I-4", "property": "Bader charges", "method": {"name": "r²SCAN, with Bader's analysis of the density", "program": "our DFT code", "known_error": "In our tests on over 100 crystals, our DFT code's and VASP's mean charges of an element differed by 0.01 e in the median, and by about 0.3 e at most, in perchlorates, where our DFT code's match a calculation with all the electrons."}, "notes": ["A Bader charge is not an oxidation state: in a salt it's usually smaller, and in an alloy it also counts how the atoms share the space.", "Our own script averages the atoms' charges, and gives any maximum of the density on a bond between two like atoms of a non-metal or metalloid to those atoms.", "The values leave out spin–orbit coupling.", "The remaining notes are on the crystal's structure and ground state.", "r²SCAN puts Cu's and Ag's filled d levels too high, so such a compound's gap is typically 0.6 to 1.1 eV too narrow, and can close."], "values": {"mean_charges_e": {"Ag": 0.43, "Cu": 0.56, "Hg": 0.62, "Si": 2.64, "S": -1.06}, "mean_basin_volumes_Å3": {"Ag": 21.1, "Cu": 13.8, "Hg": 24.1, "Si": 6.1, "S": 25.1}}, "structure": {"cell": {"a": 5.574, "c": 10.658}, "sites": [["Ag", "2a", 0, 0, 0], ["Cu", "2b", 0, 0, 0.5], ["Hg", "2c", 0, 0.5, 0.25], ["Si", "2d", 0, 0.5, 0.75], ["S", "8g", 0.1969, 0.2662, 0.6278]], "relaxed_in": "r²SCAN", "starting_structure": "a calculated one from the Open Quantum Materials Database"}, "ground_state": {"method": "r²SCAN", "program": "our DFT code", "energy_above_hull_meV_per_atom": 7, "magnetic_order": "none"}, "run_times": {"this_property": ["Our DFT code, r²SCAN single point with Bader charges (8 atoms, 245 k-points): 10 s on 4 vCPUs (AMD EPYC)."]}}